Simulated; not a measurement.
{"formula": "Pd4Cu5Ag", "space_group": "P4/mmm", "property": "Bader charges", "method": {"name": "r²SCAN, with Bader's analysis of the density", "program": "our DFT code", "known_error": "In our tests on over 100 crystals, our DFT code's and VASP's mean charges of an element differed by 0.01 e in the median, and by about 0.3 e at most, in perchlorates, where our DFT code's match a calculation with all the electrons."}, "notes": ["Sites are numbered by element in the order of the structure's list, and are given only where an element's atoms differ by 0.05 e or more.", "A Bader charge is not an oxidation state: in a salt it's usually smaller, and in an alloy it also counts how the atoms share the space.", "Our own script averages the atoms' charges, and gives any maximum of the density on a bond between two like atoms of a non-metal or metalloid to those atoms.", "Electrons between the atoms, as in an electride, count as an atom's unless the density has a maximum there."], "values": {"mean_charges_e": {"Pd": -0.27, "Cu": 0.23, "Ag": -0.06}, "charges_of_unlike_sites_e": {"Cu1": 0.25, "Cu2": 0.25, "Cu3": 0.2}, "mean_basin_volumes_Å3": {"Pd": 15.7, "Cu": 11.1, "Ag": 16.0}}, "structure": {"cell": {"a": 3.003, "c": 14.894}, "sites": [["Pd", "2g", 0, 0, 0.0988], ["Pd", "2g", 0, 0, 0.2967], ["Cu", "1c", 0.5, 0.5, 0], ["Cu", "2h", 0.5, 0.5, 0.197], ["Cu", "2h", 0.5, 0.5, 0.3932], ["Ag", "1b", 0, 0, 0.5]], "relaxed_in": "r²SCAN", "starting_structure": "a calculated one from the Alexandria database"}, "ground_state": {"method": "r²SCAN", "program": "our DFT code", "energy_above_hull_meV_per_atom": 20, "magnetic_order": "none"}, "run_times": {"this_property": ["Our DFT code, r²SCAN single point with Bader charges (10 atoms, 676 k-points): 39 s on 4 vCPUs (AMD EPYC)."]}}